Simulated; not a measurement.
{"material": "CaSi₂ on 4H-SiC(000-1)", "family": "contacts to silicon carbide", "design": {"semiconductor": "4H-SiC", "face": "(000-1)", "contact": "CaSi2"}, "name": "CaSi₂ on 4H-SiC(000-1)", "semiconductor": "4H-SiC", "semiconductor_face": "(000-1)", "contact": "CaSi2", "contact_structure": "CaSi₂ type", "contact_space_group": "R-3m", "spin": "none, so any magnetic order is left out", "terminating_element": null, "segregated_element": null, "method": "Periodic cells of alternating semiconductor and contact, each with two interfaces and its own orientation of the contact, which takes the strain. The learned potential PET-MAD chose each cell's endings and arrangement. Our DFT code then relaxed all but the semiconductor's middle in r²SCAN (PAW, 480 eV). A barrier joins r²SCAN's Fermi level to the bulk's HSE06 band edges through the electrostatic potential in that middle, with spin–orbit coupling in the valence edge. It is the named face's, and the interface energy is the mean of that face's and the opposite one's. The interface energy is against the bulk semiconductor and the strained contact, whose strain energy is the learned potential's, at the chemical potentials given, which are in the middle of any range that is left free, and against the pure element for any added atoms. That with no reservoir has each cell at the potentials that favour it least, of those that the two crystals allow. A relaxation has settled once its forces are under 0.12 eV/Å and the next step promises under 0.03 eV, or once they are under 0.35 eV/Å and two steps have gained under 0.03 eV.", "check_against_measurements": {"summary": "This method failed its comparison with measurements on such contacts. Against 8 published barriers of cleanly laid or reacted contacts on bare 6H-SiC, it was 0.39 eV off (root mean square), and 0.18 eV too high on average. Seven more, on oxygen-covered 3C-SiC, were 0.71 eV too low. Over all 15, the difference between two contacts was 0.51 eV off, which is worse than the 0.41 eV of predicting none, and had the right sign in only 12 of 23 pairs that differ by 0.2 eV or more. Most compounds, and interface energies, are unchecked. The calculated gaps are 0.11 to 0.14 eV under the measured ones in Hara's thesis (Kyoto University). So these values are this method's, and aren't known to be a real contact's.", "properties": {}}, "notes": ["with one cell, the barrier is that of the arrangement found, and another search could give a different one", "on this polar face the barrier is rough, as the potential's slope in the semiconductor's middle is followed in a straight line to the face", "every interface is clean and at 0 K; the search lets the outer 3 to 4 Å of each crystal mix, which for a reactive metal can take up most or all of the contact, as that may be only 11 Å thick", "the search is short and can miss the lowest arrangement, and the barriers have no image lowering or band bending", "the k-mesh is shifted to leave out the zone's centre, so states at a band's very edge aren't sampled; a negative barrier means that the Fermi level lies in the band, and its size is rough", "VASP supplied the band edges' small steps from the k-mesh to the true extrema, and the spin–orbit shift", "the search could add or remove outer atoms, so the element that meets the contact needn't be the one that usually ends this face"], "caution": "Some of these results are doubtful; see the notes after them.", "electron_barrier_eV": 2.9, "hole_barrier_eV": 0.24, "hse06_band_gap_eV": 3.14, "interface_energy_J_per_m2": 1.4, "interface_energy_with_no_reservoir_J_per_m2": 1.53, "values_are": "means over the cells", "cells_without_a_result": 0, "barrier_standard_error_eV": 0.27, "barrier_standard_error_is": "from the 0.27 eV by which such a contact's cells usually scatter", "chemical_potentials_against_the_elements_eV": {"Si": -0.32, "C": -0.39, "Ca": -0.65}, "cells": [{"contact_face": "(0001)", "contact_strains_percent": [5.2, 5.2], "area_angstrom2": 57.4, "formula": "C63Ca13Si86", "electron_barrier_eV": 2.9, "hole_barrier_eV": 0.24, "interface_energy_J_per_m2": 1.4, "rough_electron_barrier_at_the_opposite_face_eV": 1.17, "k_mesh": [4, 4, 1], "largest_force_eV_per_angstrom": 0.108, "relaxation_settled": true, "thickest_mixed_layer_angstrom": 0.0, "contact_atoms": 36, "contact_atoms_over_3.6_angstrom_from_the_semiconductors": 25, "structure_from_the_learned_potential": {"lattice_angstrom": [[6.152, 5.327, 0.0], [-7.689, 2.664, 0.0], [-0.001, 0.866, 37.312]], "species": ["Ca", "Ca", "Ca", "Ca", "Si", "Si", "Si", "Si", "Si", "Si", "Si", "Si", "Si", "Si", "Si", "Si", "Si", "Si", "C", "C", "C", "C", "C", "C", "C", "Si", "Si", "Si", "Si", "Si", "Si", "Si", "C", "C", "C", "C", "C", "C", "C", "Si", "Si", "Si", "Si", "Si", "Si", "Si", "C", "C", "C", "C", "C", "C", "C", "Si", "Si", "Si", "Si", "Si", "Si", "Si", "C", "C", "C", "C", "C", "C", "C", "Si", "Si", "Si", "Si", "Si", "Si", "Si", "C", "C", "C", "C", "C", "C", "C", "Si", "Si", "Si", "Si", "Si", "Si", "Si", "C", "C", "C", "C", "C", "C", "C", "Si", "Si", "Si", "Si", "Si", "Si", "Si", "C", "C", "C", "C", "C", "C", "C", "Si", "Si", "Si", "Si", "Si", "Si", "Si", "C", "C", "C", "C", "C", "C", "C", "Si", "Si", "Si", "Si", "Si", "Si", "Si", "C", "C", "C", "C", "C", "C", "C", "Ca", "Ca", "Ca", "Ca", "Ca", "Si", "Si", "Si", "Si", "Si", "Si", "Si", "Si", "Ca", "Ca", "Ca", "Ca", "Si", "Si", "Si", "Si", "Si", "Si", "Si", "Si"], "cartesian_positions_angstrom": [[-2.194, 1.292, -15.041], [0.673, 3.926, -15.041], [-6.169, 2.797, -15.038], [-3.078, 5.333, -14.77], [1.538, 6.222, -13.556], [-1.64, 3.239, -12.818], [-1.978, 7.62, -12.82], [2.084, 2.472, -12.82], [-4.101, 3.124, -12.65], [3.215, 4.664, -12.652], [-0.646, 5.548, -12.65], [-1.532, 2.718, -10.439], [6.109, 5.309, -10.44], [1.582, 2.639, -10.44], [-4.564, 2.689, -10.38], [-0.041, 5.36, -10.38], [3.074, 5.278, -10.38], [-3.073, 5.331, -10.327], [1.54, 6.217, -9.828], [-1.553, 0.916, -9.821], [0.033, 3.556, -9.821], [-6.163, 3.526, -9.822], [3.071, 3.53, -9.705], [-3.049, 3.562, -9.704], [-1.554, 6.237, -9.705], [0.01, 3.554, -7.896], [-1.542, 0.898, -7.896], [-6.155, 3.547, -7.897], [1.538, 6.218, -7.892], [3.075, 3.545, -7.837], [-3.066, 3.558, -7.836], [-1.545, 6.224, -7.837], [0.0, 1.778, -7.278], [1.533, 4.446, -7.26], [0.006, 7.108, -7.26], [-3.077, 1.772, -7.259], [-1.524, 4.441, -7.245], [4.608, 4.454, -7.246], [-4.621, 4.431, -7.246], [-0.0, 1.778, -5.364], [1.535, 4.444, -5.356], [-4.618, 4.438, -5.348], [4.613, 4.448, -5.348], [-3.076, 1.774, -5.355], [-1.532, 4.44, -5.348], [0.004, 7.107, -5.355], [-6.156, 3.553, -4.724], [3.074, 3.554, -4.725], [-3.076, 3.552, -4.725], [-1.536, 6.218, -4.726], [-1.537, 0.893, -4.724], [0.003, 3.551, -4.724], [1.538, 6.217, -4.724], [-6.152, 3.552, -2.832], [3.076, 3.552, -2.832], [-3.076, 3.552, -2.832], [-1.538, 6.215, -2.832], [-1.538, 0.888, -2.832], [0.0, 3.552, -2.832], [1.538, 6.215, -2.832], [-4.614, 2.664, -2.209], [-3.076, 5.327, -2.209], [-1.538, 2.664, -2.209], [0.0, 5.327, -2.209], [0.0, 0.0, -2.209], [1.538, 2.664, -2.209], [3.076, 5.327, -2.209], [-4.614, 2.664, -0.315], [-3.076, 5.327, -0.315], [-1.538, 2.664, -0.315], [0.0, 5.327, -0.315], [0.0, 0.0, -0.315], [1.538, 2.664, -0.315], [3.076, 5.327, -0.315], [-6.152, 3.552, 0.315], [3.076, 3.552, 0.315], [-3.076, 3.552, 0.315], [-1.538, 6.215, 0.315], [-1.538, 0.888, 0.315], [0.0, 3.552, 0.315], [1.538, 6.215, 0.315], [-6.152, 3.552, 2.203], [3.076, 3.552, 2.203], [-3.076, 3.552, 2.203], [-1.538, 6.215, 2.203], [-1.538, 0.888, 2.203], [0.0, 3.552, 2.203], [1.538, 6.215, 2.203], [0.0, 1.776, 2.826], [1.538, 4.44, 2.826], [-4.614, 4.44, 2.826], [4.614, 4.44, 2.826], [-3.076, 1.776, 2.826], [-1.538, 4.44, 2.826], [0.0, 7.103, 2.826], [0.002, 1.775, 4.727], [1.536, 4.439, 4.727], [-4.615, 4.437, 4.727], [4.614, 4.437, 4.727], [-3.075, 1.776, 4.727], [-1.538, 4.439, 4.73], [-0.001, 7.104, 4.727], [-6.152, 3.551, 5.359], [3.073, 3.548, 5.35], [-3.078, 3.551, 5.355], [-1.537, 6.215, 5.356], [-1.535, 0.886, 5.35], [-0.0, 3.549, 5.355], [1.536, 6.217, 5.35], [-1.534, 0.885, 7.246], [1.535, 6.217, 7.246], [3.072, 3.545, 7.246], [-1.533, 6.214, 7.255], [-3.08, 3.553, 7.255], [-0.002, 3.543, 7.255], [-6.152, 3.549, 7.262], [3.075, 5.324, 7.83], [-1.547, 2.659, 7.856], [-3.074, 5.332, 7.856], [0.005, 5.318, 7.856], [-7.686, 2.662, 7.873], [-4.618, 2.664, 7.873], [1.536, 2.656, 7.874], [3.076, 5.325, 9.726], [-3.068, 5.374, 9.77], [-1.585, 2.643, 9.77], [0.038, 5.293, 9.77], [-1.554, 7.967, 9.799], [1.527, 2.685, 9.799], [-4.588, 2.658, 9.799], [3.071, 3.577, 10.399], [1.564, 6.202, 10.399], [-1.56, 0.867, 10.4], [-0.031, 3.521, 10.41], [-1.499, 6.2, 10.411], [-3.085, 3.589, 10.412], [-6.152, 3.549, 10.473], [-1.534, 4.436, 12.152], [-4.564, 4.578, 12.194], [0.098, 6.991, 12.194], [-0.144, 1.744, 12.196], [3.071, 5.325, 12.448], [-3.024, 6.163, 14.411], [0.704, 4.849, 14.41], [-2.29, 2.276, 14.412], [-6.149, 3.543, 14.559], [-4.597, 1.742, 15.17], [2.321, 3.122, 15.174], [-0.794, 0.432, 15.175], [-1.539, 4.432, 15.308], [-3.864, 3.968, 17.136], [0.022, 2.638, 17.117], [-0.766, 6.674, 17.135], [3.075, 5.313, 17.131], [0.769, 4.884, 19.241], [-3.079, 6.204, 19.242], [-2.319, 2.195, 19.242], [-6.14, 3.535, 19.251], [-3.823, 4.018, 20.207], [-0.005, 2.652, 20.144], [-0.813, 6.648, 20.206], [3.09, 5.277, 20.209]]}, "structure_relaxed_in_r2scan": {"lattice_angstrom": [[6.152, 5.327, 0.0], [-7.689, 2.664, 0.0], [-0.042, 0.893, 37.428]], "species": ["Ca", "Ca", "Ca", "Ca", "Si", "Si", "Si", "Si", "Si", "Si", "Si", "Si", "Si", "Si", "Si", "Si", "Si", "Si", "C", "C", "C", "C", "C", "C", "C", "Si", "Si", "Si", "Si", "Si", "Si", "Si", "C", "C", "C", "C", "C", "C", "C", "Si", "Si", "Si", "Si", "Si", "Si", "Si", "C", "C", "C", "C", "C", "C", "C", "Si", "Si", "Si", "Si", "Si", "Si", "Si", "C", "C", "C", "C", "C", "C", "C", "Si", "Si", "Si", "Si", "Si", "Si", "Si", "C", "C", "C", "C", "C", "C", "C", "Si", "Si", "Si", "Si", "Si", "Si", "Si", "C", "C", "C", "C", "C", "C", "C", "Si", "Si", "Si", "Si", "Si", "Si", "Si", "C", "C", "C", "C", "C", "C", "C", "Si", "Si", "Si", "Si", "Si", "Si", "Si", "C", "C", "C", "C", "C", "C", "C", "Si", "Si", "Si", "Si", "Si", "Si", "Si", "C", "C", "C", "C", "C", "C", "C", "Ca", "Ca", "Ca", "Ca", "Ca", "Si", "Si", "Si", "Si", "Si", "Si", "Si", "Si", "Ca", "Ca", "Ca", "Ca", "Si", "Si", "Si", "Si", "Si", "Si", "Si", "Si"], "cartesian_positions_angstrom": [[-2.159, 1.248, -15.056], [0.689, 3.899, -15.035], [-6.121, 2.783, -15.056], [-3.088, 5.307, -14.783], [1.583, 6.198, -13.598], [-1.604, 3.186, -12.824], [-1.947, 7.654, -12.831], [2.16, 2.437, -12.792], [-4.077, 3.073, -12.675], [3.253, 4.66, -12.662], [-0.642, 5.532, -12.658], [-1.53, 2.712, -10.442], [6.111, 5.315, -10.445], [1.573, 2.643, -10.438], [-4.573, 2.684, -10.397], [-0.047, 5.354, -10.389], [3.069, 5.279, -10.391], [-3.101, 5.331, -10.277], [1.533, 6.217, -9.816], [-1.557, 0.913, -9.819], [0.025, 3.559, -9.811], [-6.162, 3.529, -9.818], [3.06, 3.538, -9.699], [-3.057, 3.562, -9.721], [-1.568, 6.234, -9.723], [0.007, 3.555, -7.894], [-1.544, 0.9, -7.899], [-6.158, 3.546, -7.898], [1.535, 6.218, -7.893], [3.069, 3.549, -7.832], [-3.071, 3.56, -7.842], [-1.551, 6.224, -7.843], [-0.002, 1.779, -7.276], [1.53, 4.448, -7.253], [0.0, 7.106, -7.261], [-3.081, 1.775, -7.262], [-1.529, 4.442, -7.247], [4.606, 4.455, -7.244], [-4.623, 4.433, -7.244], [-0.002, 1.777, -5.363], [1.532, 4.444, -5.352], [-4.62, 4.437, -5.348], [4.611, 4.448, -5.348], [-3.078, 1.775, -5.356], [-1.534, 4.44, -5.349], [0.001, 7.106, -5.355], [-6.157, 3.552, -4.729], [3.072, 3.554, -4.73], [-3.077, 3.552, -4.73], [-1.539, 6.218, -4.73], [-1.539, 0.894, -4.728], [-0.0, 3.55, -4.728], [1.536, 6.218, -4.728], [-6.152, 3.552, -2.832], [3.076, 3.552, -2.832], [-3.076, 3.552, -2.832], [-1.538, 6.215, -2.832], [-1.538, 0.888, -2.832], [0.0, 3.552, -2.832], [1.538, 6.215, -2.832], [-4.614, 2.664, -2.209], [-3.076, 5.327, -2.209], [-1.538, 2.664, -2.209], [0.0, 5.327, -2.209], [0.0, 0.0, -2.209], [1.538, 2.664, -2.209], [3.076, 5.327, -2.209], [-4.614, 2.664, -0.315], [-3.076, 5.327, -0.315], [-1.538, 2.664, -0.315], [0.0, 5.327, -0.315], [0.0, 0.0, -0.315], [1.538, 2.664, -0.315], [3.076, 5.327, -0.315], [-6.152, 3.552, 0.315], [3.076, 3.552, 0.315], [-3.076, 3.552, 0.315], [-1.538, 6.215, 0.315], [-1.538, 0.888, 0.315], [0.0, 3.552, 0.315], [1.538, 6.215, 0.315], [-6.152, 3.552, 2.203], [3.076, 3.552, 2.203], [-3.076, 3.552, 2.203], [-1.538, 6.215, 2.203], [-1.538, 0.888, 2.203], [0.0, 3.552, 2.203], [1.538, 6.215, 2.203], [0.0, 1.776, 2.826], [1.538, 4.44, 2.826], [-4.614, 4.44, 2.826], [4.614, 4.44, 2.826], [-3.076, 1.776, 2.826], [-1.538, 4.44, 2.826], [0.0, 7.103, 2.826], [0.004, 1.775, 4.726], [1.538, 4.439, 4.727], [-4.614, 4.437, 4.726], [4.615, 4.438, 4.727], [-3.074, 1.776, 4.727], [-1.537, 4.439, 4.729], [0.0, 7.105, 4.726], [-6.15, 3.551, 5.353], [3.075, 3.548, 5.344], [-3.076, 3.551, 5.35], [-1.536, 6.216, 5.349], [-1.533, 0.887, 5.344], [0.002, 3.549, 5.349], [1.537, 6.218, 5.344], [-1.53, 0.886, 7.239], [1.537, 6.219, 7.239], [3.075, 3.545, 7.239], [-1.53, 6.215, 7.25], [-3.077, 3.554, 7.25], [0.0, 3.545, 7.249], [-6.149, 3.55, 7.256], [3.078, 5.326, 7.817], [-1.543, 2.66, 7.851], [-3.071, 5.333, 7.851], [0.008, 5.32, 7.851], [-7.682, 2.662, 7.867], [-4.614, 2.666, 7.867], [1.538, 2.658, 7.867], [3.08, 5.326, 9.693], [-3.065, 5.377, 9.758], [-1.581, 2.642, 9.758], [0.043, 5.295, 9.758], [-1.556, 7.967, 9.783], [1.533, 2.692, 9.782], [-4.58, 2.655, 9.783], [3.075, 3.584, 10.397], [1.573, 6.201, 10.396], [-1.56, 0.866, 10.397], [-0.024, 3.524, 10.411], [-1.498, 6.202, 10.411], [-3.081, 3.587, 10.412], [-6.148, 3.55, 10.465], [-1.535, 4.436, 12.108], [-4.574, 4.57, 12.132], [0.101, 7.004, 12.132], [-0.123, 1.741, 12.133], [3.085, 5.327, 12.362], [-3.023, 6.189, 14.412], [0.735, 4.857, 14.422], [-2.295, 2.262, 14.424], [-6.144, 3.543, 14.573], [-4.608, 1.747, 15.261], [2.308, 3.122, 15.25], [-0.808, 0.426, 15.262], [-1.551, 4.435, 15.34], [-3.865, 3.987, 17.229], [-0.006, 2.637, 17.208], [-0.777, 6.663, 17.237], [3.061, 5.313, 17.232], [0.747, 4.885, 19.345], [-3.103, 6.2, 19.338], [-2.344, 2.196, 19.336], [-6.158, 3.53, 19.346], [-3.836, 4.013, 20.312], [-0.017, 2.653, 20.232], [-0.829, 6.647, 20.321], [3.071, 5.276, 20.317]]}}], "notes_on_the_results": {"notes": ["at hole barriers under 0.48 eV the Fermi level is inside r²SCAN's own valence band, whose holes may hold the barrier up", "the search could add or remove atoms at the chemical potentials given, as if from a reservoir, and the interface energy includes what that gained; had the two crystals been their only source, with pure elements left over, the same cells would give 1.53 J/m², or less if those elements reacted in turn"]}, "run_times": ["structure search with the learned potential PET-MAD (162 atoms): 1,062 s on 16 vCPUs (AMD EPYC).", "r²SCAN relaxation in our DFT code (162 atoms): 108 s on 16 vCPUs (AMD EPYC).", "r²SCAN single point in our DFT code (162 atoms): 221 s on 16 vCPUs (AMD EPYC)."]}